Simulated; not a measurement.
{"formula": "Sr2Au4Ga3Sn", "space_group": "P-4m2", "property": "Mössbauer parameters", "of": {"nucleus": "197Au"}, "method": {"name": "r²SCAN", "program": "dft", "known_error": "Those of linear gold(I) were 11 to 38% too small, and those of square-planar gold(III) up to 1.9 mm/s off, most of all where the measured one is near zero."}, "notes": ["Spin–orbit coupling is left out, which can move the gradients at and beside Au and Sn. In our tests it moved some heavy elements' by next to nothing, and Bi's in Bi₂Se₃ by over half.", "The line was fitted to shifts from −1.47 to +2.45 mm/s, so one outside that range may be further off."], "values": {"sites": {"Au1": {"isomer_shift_mm_per_s": null, "quadrupole_splitting_mm_per_s": 0.95, "Vzz_1e21_V_per_m2": 8.94, "asymmetry": 0, "Vzz_axis": "along c"}, "Au2": {"isomer_shift_mm_per_s": null, "quadrupole_splitting_mm_per_s": 1.03, "Vzz_1e21_V_per_m2": 9.68, "asymmetry": 0, "Vzz_axis": "along c"}, "Au3": {"isomer_shift_mm_per_s": null, "quadrupole_splitting_mm_per_s": 0.79, "Vzz_1e21_V_per_m2": 7.33, "asymmetry": 0.36, "Vzz_axis": "at right angles to c"}}}, "structure": {"cell": {"a": 4.547, "c": 10.776}, "sites": [["Sr", "2g", 0, 0.5, 0.2424], ["Au", "1a", 0, 0, 0], ["Au", "1b", 0.5, 0.5, 0], ["Au", "2g", 0, 0.5, 0.6443], ["Ga", "1c", 0.5, 0.5, 0.5], ["Ga", "2g", 0, 0.5, 0.8809], ["Sn", "1d", 0, 0, 0.5]], "relaxed_in": "r²SCAN", "starting_structure": "a calculated one from the Alexandria database"}, "ground_state": {"method": "r²SCAN", "program": "dft", "energy_above_hull_meV_per_atom": 4, "magnetic_order": "none"}, "notes_on_the_results": {"notes": ["The parameters are for atoms at rest. Velocities are for the γ ray of 77.3 keV. The splitting has the sign of eQVzz, for the ground level's tabulated quadrupole moment Q of +547 mb (Stone, IAEA, INDC(NDS)-0833, 2021). A site's number counts its element's sites in the structure's order.", "At Au1 the isomer shift comes out as +3.84 mm/s.", "At Au2 the isomer shift comes out as +3.86 mm/s.", "At Au3 the isomer shift comes out as +4.10 mm/s.", "By Löwdin's projections in the DFT code, Au1's d orbitals hold 9.61 electrons, and dxy + dx²−y² − (dxz + dyz)/2 − dz² is −0.01, with z along the axis of Vzz; Au2's d orbitals hold 9.61 electrons, and dxy + dx²−y² − (dxz + dyz)/2 − dz² is −0.01, with z along the axis of Vzz; Au3's d orbitals hold 9.59 electrons, and dxy + dx²−y² − (dxz + dyz)/2 − dz² is 0.00, with z along the axis of Vzz. These counts move charge from anions to cations, so they compare only between sites with like neighbours, and to about 0.03 electron. A positive imbalance makes Vzz more positive, but uneven p orbitals, which aren't counted, often outweigh it.", "The isomer shift is against a source in Pt, from the density at the nucleus by a straight line that is fitted to the measured shifts of 12 sites. It misses those by nearly a fifth of their range, so the shift isn't given as a value."]}, "run_times": {"this_property": ["r²SCAN single point with electric field gradients (10 atoms, 1,800 k-points): 1.9 min on 4 vCPUs (Intel Xeon).", "r²SCAN single point with electric field gradients on a coarser k-mesh as a check (10 atoms, 784 k-points): 41 s on 4 vCPUs (Intel Xeon).", "r²SCAN single point (10 atoms, 384 k-points): 46 s on 4 vCPUs (AMD EPYC).", "Together these used 13 vCPU-minutes."]}}